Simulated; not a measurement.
{"material": "amorphous Al₀.₈Ga₀.₂O₁.₅ on Si", "family": "amorphous insulators on silicon, germanium and other cubic channels", "design": {"channel": "Si", "host": "Al", "guest": "Ga", "share": 0.2, "nitrogen": 0}, "what": "one periodic stack of amorphous Al₀.₈Ga₀.₂O₁.₅ and Si(001), with two interfaces", "formula": "Al43Ga11O97Si88", "method": "A stack is periodic, with two abrupt interfaces on Si(001), and has no native oxide, interlayer, hydrogen or fixed charge. The insulator has just enough extra anions to take the electrons of the faces' cut bonds. The insulator was melted and quenched between the faces by the learned potential PET-MAD, with every mass set to 25 u, under restraints that keep the channel whole, its back bonds free of anions, the anions apart and the film unpolarised. Then r²SCAN relaxed it for up to about eight steps at one k-point, with the channel's inner planes held, and lined up the two sides by the potentials at their atoms. The insulator's edges are medians over 6 cells of the glass alone, which PET-MAD quenched and r²SCAN relaxed. They are from PBE0 with 1/ε∞ of exact exchange, in one snapshot of PET-MAD's zero-point and 300 K vibrations. The channel's edges are HSE06's at r²SCAN's lattice, with the valence edge raised as spin–orbit coupling raises r²SCAN's. The code is our DFT code, but for the channel's lattice and spin–orbit shift and the glass's ε∞, which are VASP's.", "check_against_measurements": {"summary": "This method failed its check, against internal photoemission from one group on 12 channels and photoemission from seven groups on silicon. Between channels, a change in the insulator's conduction edge over the channel's valence edge was 0.68 eV off (root mean square), where 0.5 was allowed and predicting no change gives 0.70. A change of insulator was 0.69 eV off for electrons, against 0.64, and 0.87 for holes, against 0.92. Without silica, both were about twice as far off as predicting no change. Against internal photoemission, the conduction edges of insulators other than silica lay 0.5 eV too low on silicon, on average, and 0.5 eV too high on germanium. Barriers for holes were 0.7 eV too high on average, and Al₂O₃'s and HfO₂'s on silicon 0.9 to 2.3 eV too high. Nine of the alloy channels weren't compared, SiGe among them. The channel's gap, which the barrier for electrons subtracts, is unchecked, as are the density, the permittivity and the bonds.", "properties": {}}, "caveats": ["The potential feels no long-range field, and it sets where the ions near the interface end up, and so the interface's dipole. Melting eight pairs again in r²SCAN moved their mean barriers by up to 0.7 eV, and the standard errors leave that out.", "A stack has a gap if r²SCAN gives it over 0.3 eV at its one k-point. The others are averaged in, and the mean is unsound if they are the majority.", "By our own rule, a cell is partly crystallised if its cations' strongest Bragg peak is over half a perfect crystal's. Glassy ones have 0.15 to 0.4 of it, and some lie between.", "The hybrid's gaps of these glasses can miss those of real films by about 2 eV either way. Silica's is 9.9 eV against a measured 8.9 (Afanas'ev and Stesmans, 2000)."], "why_null": "On silicon, melts by this potential put the conduction edges of Al₂O₃, AlN and ZrO₂ 0.9 to 1.7 eV below those from internal photoemission, so such melts' barriers are left null where the cations are mostly Al or mostly Zr.", "against_photoemission": "This very pair wasn't compared. In the check's Al₂O₃ on Si, the insulator's conduction edge over the channel's valence edge is 1.37 eV below the median of 4 series of measurements (whose values span 0.6 eV), and the barrier for holes is 1.87 eV above the median of 6 series of measurements (whose values span 1.0 eV). This design may miss by another amount.", "this_stack": {"electron_barrier_ev": null, "hole_barrier_ev": null, "r2scan_gap_at_one_k_point_ev": 0.033}, "mean_of_all_stacks": {"electron_barrier_ev": null, "hole_barrier_ev": null, "percent_with_a_gap": 70.0}, "partly_crystallised": false, "strongest_bragg_peak_of_the_cations": 0.261, "mean_atom_of_the_channel_faces": {"bonds_to_insulator_anions": 2.0, "bonds_to_insulator_cations": 0.0, "bonds_along_the_face": 0.0, "share_with_under_four_bonds": 0.0}, "largest_force_left_ev_angstrom": 0.047, "quench_ps": 14.1, "structure_from_learned_potential": {"lattice_angstrom": [[10.88, 0.0, 0.0], [0.0, 10.88, 0.0], [0.0, 0.0, 31.532]], "sites_fractional": [["Si", 0.0587, 0.0287, 0.4399], ["Si", 0.2441, 0.245, 0.4195], ["Si", 0.0003, 0.5258, 0.4349], ["Si", 0.2238, 0.7156, 0.4306], ["Si", 0.52, 0.0251, 0.4359], ["Si", 0.7219, 0.2422, 0.4325], ["Si", 0.4451, 0.4504, 0.4282], ["Si", 0.762, 0.7591, 0.4361], ["Si", 0.1069, 0.3796, 0.388], ["Si", 0.3801, 0.1159, 0.3853], ["Si", 0.1294, 0.8758, 0.3907], ["Si", 0.3636, 0.6121, 0.3866], ["Si", 0.6146, 0.374, 0.3875], ["Si", 0.8829, 0.124, 0.3977], ["Si", 0.624, 0.8744, 0.3931], ["Si", 0.8706, 0.632, 0.3882], ["Si", 0.9912, 0.2454, 0.3466], ["Si", 0.2503, 0.9941, 0.3445], ["Si", 0.0003, 0.7541, 0.346], ["Si", 0.2402, 0.4938, 0.3434], ["Si", 0.4996, 0.2468, 0.3433], ["Si", 0.7531, 0.0003, 0.3495], ["Si", 0.4981, 0.7479, 0.348], ["Si", 0.7471, 0.5009, 0.3463], ["Si", 0.125, 0.125, 0.3019], ["Si", 0.375, 0.375, 0.3019], ["Si", 0.125, 0.625, 0.3019], ["Si", 0.375, 0.875, 0.3019], ["Si", 0.625, 0.125, 0.3019], ["Si", 0.875, 0.375, 0.3019], ["Si", 0.625, 0.625, 0.3019], ["Si", 0.875, 0.875, 0.3019], ["Si", 0.0, 0.0, 0.2588], ["Si", 0.25, 0.25, 0.2588], ["Si", 0.0, 0.5, 0.2588], ["Si", 0.25, 0.75, 0.2588], ["Si", 0.5, 0.0, 0.2588], ["Si", 0.75, 0.25, 0.2588], ["Si", 0.5, 0.5, 0.2588], ["Si", 0.75, 0.75, 0.2588], ["Si", 0.125, 0.375, 0.2156], ["Si", 0.375, 0.125, 0.2156], ["Si", 0.125, 0.875, 0.2156], ["Si", 0.375, 0.625, 0.2156], ["Si", 0.625, 0.375, 0.2156], ["Si", 0.875, 0.125, 0.2156], ["Si", 0.625, 0.875, 0.2156], ["Si", 0.875, 0.625, 0.2156], ["Si", 0.0, 0.25, 0.1725], ["Si", 0.25, 0.0, 0.1725], ["Si", 0.0, 0.75, 0.1725], ["Si", 0.25, 0.5, 0.1725], ["Si", 0.5, 0.25, 0.1725], ["Si", 0.75, 0.0, 0.1725], ["Si", 0.5, 0.75, 0.1725], ["Si", 0.75, 0.5, 0.1725], ["Si", 0.125, 0.125, 0.1294], ["Si", 0.375, 0.375, 0.1294], ["Si", 0.125, 0.625, 0.1294], ["Si", 0.375, 0.875, 0.1294], ["Si", 0.625, 0.125, 0.1294], ["Si", 0.875, 0.375, 0.1294], ["Si", 0.625, 0.625, 0.1294], ["Si", 0.875, 0.875, 0.1294], ["Si", 0.9961, 0.0056, 0.0869], ["Si", 0.2547, 0.2489, 0.0841], ["Si", 0.0045, 0.498, 0.0839], ["Si", 0.2482, 0.7508, 0.0856], ["Si", 0.4986, 0.0042, 0.0854], ["Si", 0.7517, 0.2516, 0.0837], ["Si", 0.5031, 0.4989, 0.0846], ["Si", 0.7559, 0.7465, 0.0884], ["Si", 0.136, 0.378, 0.0393], ["Si", 0.3831, 0.1284, 0.0374], ["Si", 0.1237, 0.8844, 0.0452], ["Si", 0.3752, 0.6275, 0.0425], ["Si", 0.6356, 0.3806, 0.0382], ["Si", 0.8821, 0.1319, 0.04], ["Si", 0.6393, 0.882, 0.0487], ["Si", 0.8802, 0.629, 0.0424], ["Si", 0.0238, 0.2435, 0.9948], ["Si", 0.2206, 0.027, 0.9997], ["Si", 0.9867, 0.7756, 0.0015], ["Si", 0.2903, 0.4756, 0.9954], ["Si", 0.5028, 0.2693, 0.9926], ["Si", 0.7783, 0.9768, 0.0009], ["Si", 0.5239, 0.7491, 0.0085], ["Si", 0.7307, 0.545, 0.996], ["Ga", 0.9415, 0.485, 0.7595], ["Al", 0.036, 0.2484, 0.8127], ["O", 0.6013, 0.5227, 0.6324], ["O", 0.3897, 0.168, 0.5523], ["O", 0.3995, 0.8253, 0.7403], ["O", 0.3388, 0.7255, 0.6269], ["O", 0.4717, 0.6633, 0.794], ["Ga", 0.5184, 0.2719, 0.5722], ["O", 0.6315, 0.6107, 0.7366], ["O", 0.0011, 0.5999, 0.8004], ["Ga", 0.9489, 0.3397, 0.5947], ["Al", 0.1592, 0.2336, 0.7331], ["Al", 0.757, 0.5971, 0.8946], ["O", 0.1693, 0.183, 0.7892], ["Al", 0.5037, 0.8006, 0.9134], ["O", 0.0357, 0.3222, 0.8595], ["Al", 0.4558, 0.9007, 0.6942], ["Al", 0.763, 0.202, 0.5244], ["Al", 0.2425, 0.2094, 0.5762], ["O", 0.6597, 0.5615, 0.8455], ["O", 0.8844, 0.4935, 0.6213], ["O", 0.6306, 0.7439, 0.886], ["O", 0.2748, 0.9533, 0.8076], ["Al", 0.5537, 0.2461, 0.7982], ["Al", 0.4849, 0.0509, 0.5335], ["O", 0.5692, 0.227, 0.9483], ["O", 0.4949, 0.6834, 0.5297], ["Ga", 0.4113, 0.5074, 0.8097], ["O", 0.1141, 0.6201, 0.4456], ["O", 0.522, 0.4013, 0.7816], ["O", 0.3553, 0.7276, 0.9051], ["O", 0.8899, 0.696, 0.8776], ["O", 0.9924, 0.8771, 0.5601], ["Al", 0.7874, 0.8651, 0.6597], ["O", 0.6917, 0.6714, 0.47], ["O", 0.9718, 0.308, 0.9522], ["Al", 0.3755, 0.8124, 0.7955], ["O", 0.2259, 0.3575, 0.7049], ["Ga", 0.8713, 0.9204, 0.5141], ["O", 0.7512, 0.58, 0.5468], ["Al", 0.508, 0.0043, 0.8506], ["Al", 0.957, 0.0449, 0.6947], ["O", 0.7999, 0.1004, 0.6942], ["Ga", 0.4777, 0.1762, 0.7099], ["O", 0.1241, 0.1342, 0.9835], ["O", 0.8571, 0.0826, 0.5163], ["Al", 0.7404, 0.5942, 0.6051], ["O", 0.6201, 0.1449, 0.5442], ["O", 0.8918, 0.604, 0.7188], ["O", 0.3948, 0.3714, 0.9834], ["Al", 0.1482, 0.866, 0.8277], ["O", 0.2572, 0.8423, 0.5528], ["O", 0.4756, 0.9358, 0.5766], ["Al", 0.4825, 0.6783, 0.7301], ["Al", 0.2092, 0.6454, 0.6528], ["O", 0.3584, 0.9695, 0.6574], ["Al", 0.7397, 0.426, 0.8341], ["Ga", 0.7584, 0.1421, 0.6362], ["O", 0.7708, 0.5503, 0.9467], ["Al", 0.1288, 0.9493, 0.5362], ["O", 0.6237, 0.1329, 0.4448], ["O", 0.488, 0.5026, 0.4725], ["O", 0.2538, 0.9486, 0.9585], ["O", 0.2498, 0.5272, 0.95], ["Al", 0.6592, 0.7032, 0.5227], ["Al", 0.6951, 0.0441, 0.7351], ["O", 0.1441, 0.6013, 0.8747], ["O", 0.06, 0.958, 0.4857], ["O", 0.9399, 0.9259, 0.6548], ["O", 0.4524, 0.3103, 0.6748], ["O", 0.1054, 0.1185, 0.695], ["O", 0.1419, 0.6085, 0.7024], ["O", 0.7481, 0.0246, 0.7896], ["O", 0.3052, 0.5607, 0.542], ["O", 0.5596, 0.4157, 0.5491], ["Al", 0.5976, 0.3752, 0.6572], ["O", 0.927, 0.4899, 0.478], ["Al", 0.9243, 0.3209, 0.8997], ["O", 0.6209, 0.729, 0.5982], ["O", 0.119, 0.3488, 0.5749], ["O", 0.837, 0.334, 0.5502], ["O", 0.068, 0.7019, 0.6306], ["O", 0.1429, 0.8577, 0.8832], ["Al", 0.9087, 0.9904, 0.7904], ["O", 0.9283, 0.1267, 0.8206], ["O", 0.4964, 0.8266, 0.9661], ["O", 0.8129, 0.7105, 0.6423], ["Al", 0.3074, 0.1015, 0.7895], ["O", 0.0246, 0.3354, 0.7612], ["O", 0.9106, 0.2002, 0.6242], ["O", 0.7619, 0.7405, 0.7981], ["O", 0.9873, 0.8622, 0.8164], ["O", 0.7094, 0.9688, 0.6244], ["O", 0.3885, 0.565, 0.7097], ["O", 0.8548, 0.8496, 0.4614], ["O", 0.1684, 0.9329, 0.6241], ["Al", 0.2395, 0.4595, 0.5792], ["O", 0.4245, 0.9414, 0.8925], ["O", 0.3738, 0.4931, 0.8636], ["Ga", 0.9469, 0.6099, 0.6609], ["Al", 0.302, 0.3432, 0.6518], ["Al", 0.2919, 0.5767, 0.9008], ["Al", 0.2149, 0.0554, 0.6575], ["Al", 0.6808, 0.1368, 0.9234], ["O", 0.2345, 0.4966, 0.6337], ["O", 0.8329, 0.4458, 0.8779], ["Al", 0.3246, 0.8846, 0.6045], ["O", 0.531, 0.7618, 0.6811], ["O", 0.3546, 0.3509, 0.5939], ["O", 0.4706, 0.9905, 0.4832], ["O", 0.1628, 0.0887, 0.5564], ["O", 0.2492, 0.4988, 0.7838], ["Al", 0.4647, 0.519, 0.5251], ["O", 0.2468, 0.1951, 0.634], ["Al", 0.6305, 0.8867, 0.5841], ["O", 0.7169, 0.0218, 0.9575], ["O", 0.2295, 0.7358, 0.8086], ["O", 0.3282, 0.1403, 0.7352], ["O", 0.6303, 0.2508, 0.6223], ["Al", 0.0297, 0.8561, 0.6141], ["Ga", 0.7656, 0.7135, 0.7385], ["Al", 0.6536, 0.4521, 0.7466], ["O", 0.9746, 0.9775, 0.7429], ["O", 0.7145, 0.8541, 0.5375], ["O", 0.3441, 0.3414, 0.4418], ["O", 0.0518, 0.7187, 0.9594], ["O", 0.6021, 0.1861, 0.7504], ["O", 0.5189, 0.8677, 0.8194], ["O", 0.5563, 0.0219, 0.7027], ["Al", 0.2469, 0.5082, 0.7266], ["O", 0.7861, 0.4479, 0.7805], ["O", 0.4451, 0.1359, 0.8188], ["Al", 0.1573, 0.5913, 0.8187], ["O", 0.8803, 0.873, 0.9861], ["Al", 0.9057, 0.7202, 0.8228], ["O", 0.7432, 0.3113, 0.4801], ["Al", 0.3333, 0.7235, 0.5239], ["Al", 0.7706, 0.137, 0.8427], ["Ga", 0.0442, 0.7153, 0.9039], ["O", 0.1577, 0.1448, 0.4461], ["Al", 0.806, 0.4515, 0.5116], ["O", 0.8129, 0.1975, 0.8948], ["Al", 0.2822, 0.877, 0.9127], ["Ga", 0.5025, 0.6649, 0.6343], ["O", 0.6872, 0.3783, 0.7011], ["O", 0.2927, 0.7572, 0.4732], ["Al", 0.6113, 0.7185, 0.8291], ["O", 0.6429, 0.065, 0.8714], ["O", 0.6836, 0.2733, 0.8288], ["O", 0.7459, 0.8649, 0.7143], ["O", 0.6115, 0.6347, 0.9944]]}, "structure_after_r2scan": {"lattice_angstrom": [[10.88, 0.0, 0.0], [0.0, 10.88, 0.0], [0.0, 0.0, 31.532]], "sites_fractional": [["Si", 0.0574, 0.031, 0.4394], ["Si", 0.2426, 0.2456, 0.4201], ["Si", 0.9991, 0.5251, 0.4342], ["Si", 0.2205, 0.7149, 0.4306], ["Si", 0.5175, 0.0257, 0.4353], ["Si", 0.7189, 0.2405, 0.4313], ["Si", 0.444, 0.4487, 0.4289], ["Si", 0.7593, 0.7588, 0.4346], ["Si", 0.1064, 0.3799, 0.3882], ["Si", 0.3781, 0.1171, 0.3855], ["Si", 0.1281, 0.8766, 0.391], ["Si", 0.3633, 0.6122, 0.3878], ["Si", 0.6125, 0.3746, 0.3874], ["Si", 0.8822, 0.1248, 0.3978], ["Si", 0.6214, 0.8756, 0.3928], ["Si", 0.8698, 0.6316, 0.3877], ["Si", 0.9918, 0.2456, 0.3466], ["Si", 0.2499, 0.9938, 0.3445], ["Si", 0.0004, 0.7538, 0.3459], ["Si", 0.2405, 0.4943, 0.3439], ["Si", 0.4987, 0.2463, 0.3433], ["Si", 0.7525, 0.0006, 0.3494], ["Si", 0.4972, 0.7469, 0.348], ["Si", 0.7465, 0.5003, 0.346], ["Si", 0.125, 0.125, 0.3019], ["Si", 0.375, 0.375, 0.3019], ["Si", 0.125, 0.625, 0.3019], ["Si", 0.375, 0.875, 0.3019], ["Si", 0.625, 0.125, 0.3019], ["Si", 0.875, 0.375, 0.3019], ["Si", 0.625, 0.625, 0.3019], ["Si", 0.875, 0.875, 0.3019], ["Si", 0.0, 0.0, 0.2588], ["Si", 0.25, 0.25, 0.2588], ["Si", 0.0, 0.5, 0.2588], ["Si", 0.25, 0.75, 0.2588], ["Si", 0.5, 0.0, 0.2588], ["Si", 0.75, 0.25, 0.2588], ["Si", 0.5, 0.5, 0.2588], ["Si", 0.75, 0.75, 0.2588], ["Si", 0.125, 0.375, 0.2156], ["Si", 0.375, 0.125, 0.2156], ["Si", 0.125, 0.875, 0.2156], ["Si", 0.375, 0.625, 0.2156], ["Si", 0.625, 0.375, 0.2156], ["Si", 0.875, 0.125, 0.2156], ["Si", 0.625, 0.875, 0.2156], ["Si", 0.875, 0.625, 0.2156], ["Si", 0.0, 0.25, 0.1725], ["Si", 0.25, 0.0, 0.1725], ["Si", 0.0, 0.75, 0.1725], ["Si", 0.25, 0.5, 0.1725], ["Si", 0.5, 0.25, 0.1725], ["Si", 0.75, 0.0, 0.1725], ["Si", 0.5, 0.75, 0.1725], ["Si", 0.75, 0.5, 0.1725], ["Si", 0.125, 0.125, 0.1294], ["Si", 0.375, 0.375, 0.1294], ["Si", 0.125, 0.625, 0.1294], ["Si", 0.375, 0.875, 0.1294], ["Si", 0.625, 0.125, 0.1294], ["Si", 0.875, 0.375, 0.1294], ["Si", 0.625, 0.625, 0.1294], ["Si", 0.875, 0.875, 0.1294], ["Si", 0.9967, 0.0041, 0.0869], ["Si", 0.2548, 0.2476, 0.0843], ["Si", 0.0043, 0.4974, 0.0845], ["Si", 0.2484, 0.7499, 0.086], ["Si", 0.4988, 0.0035, 0.0858], ["Si", 0.7516, 0.2508, 0.0841], ["Si", 0.5027, 0.4987, 0.0849], ["Si", 0.7558, 0.7461, 0.0885], ["Si", 0.1338, 0.376, 0.04], ["Si", 0.382, 0.1257, 0.0376], ["Si", 0.1242, 0.8817, 0.0452], ["Si", 0.3727, 0.6254, 0.0427], ["Si", 0.6346, 0.3792, 0.0388], ["Si", 0.8797, 0.1293, 0.0402], ["Si", 0.637, 0.8801, 0.0489], ["Si", 0.8795, 0.6266, 0.0426], ["Si", 0.0228, 0.2398, 0.9965], ["Si", 0.2199, 0.0249, 0.0003], ["Si", 0.9854, 0.7738, 0.0027], ["Si", 0.2876, 0.4718, 0.997], ["Si", 0.5003, 0.2676, 0.9946], ["Si", 0.7768, 0.9732, 0.0018], ["Si", 0.5221, 0.7456, 0.0096], ["Si", 0.7285, 0.5422, 0.9974], ["Ga", 0.9406, 0.4765, 0.7582], ["Al", 0.0325, 0.2386, 0.8137], ["O", 0.5956, 0.5197, 0.6327], ["O", 0.3829, 0.164, 0.5532], ["O", 0.4001, 0.8173, 0.7415], ["O", 0.3335, 0.7226, 0.6271], ["O", 0.4708, 0.656, 0.7956], ["Ga", 0.5116, 0.2677, 0.5724], ["O", 0.6335, 0.6087, 0.738], ["O", 0.0005, 0.5911, 0.8005], ["Ga", 0.94, 0.3369, 0.5936], ["Al", 0.1537, 0.2299, 0.7343], ["Al", 0.7549, 0.5894, 0.8956], ["O", 0.1679, 0.1768, 0.7904], ["Al", 0.5011, 0.7913, 0.9146], ["O", 0.0293, 0.3141, 0.8601], ["Al", 0.4502, 0.8942, 0.695], ["Al", 0.756, 0.2002, 0.5234], ["Al", 0.2358, 0.2077, 0.5771], ["O", 0.6593, 0.5541, 0.8457], ["O", 0.8714, 0.4897, 0.6186], ["O", 0.6279, 0.735, 0.8868], ["O", 0.2733, 0.9462, 0.8081], ["Al", 0.5544, 0.2375, 0.7985], ["Al", 0.4783, 0.0489, 0.533], ["O", 0.5663, 0.2232, 0.9502], ["O", 0.4888, 0.6819, 0.5288], ["Ga", 0.4117, 0.4996, 0.8107], ["O", 0.1112, 0.6199, 0.4465], ["O", 0.523, 0.394, 0.7835], ["O", 0.3521, 0.7184, 0.9068], ["O", 0.8879, 0.688, 0.8779], ["O", 0.988, 0.874, 0.5601], ["Al", 0.7811, 0.861, 0.6593], ["O", 0.6853, 0.6705, 0.4675], ["O", 0.9698, 0.304, 0.9537], ["Al", 0.3744, 0.804, 0.7967], ["O", 0.2204, 0.3544, 0.7057], ["Ga", 0.8669, 0.9177, 0.5136], ["O", 0.7424, 0.5769, 0.5445], ["Al", 0.5065, 0.9961, 0.8515], ["Al", 0.9513, 0.0399, 0.6951], ["O", 0.7942, 0.0954, 0.694], ["Ga", 0.4738, 0.1714, 0.7097], ["O", 0.1235, 0.1322, 0.9843], ["O", 0.8495, 0.0789, 0.5185], ["Al", 0.7305, 0.5907, 0.6029], ["O", 0.6125, 0.1447, 0.5434], ["O", 0.892, 0.5986, 0.7176], ["O", 0.3937, 0.3704, 0.984], ["Al", 0.147, 0.8586, 0.8284], ["O", 0.2516, 0.8417, 0.5531], ["O", 0.4702, 0.934, 0.5766], ["Al", 0.484, 0.6715, 0.7307], ["Al", 0.2032, 0.6449, 0.6536], ["O", 0.3524, 0.964, 0.6583], ["Al", 0.7401, 0.4189, 0.8342], ["Ga", 0.752, 0.138, 0.6363], ["O", 0.7684, 0.5442, 0.9478], ["Al", 0.1227, 0.9489, 0.536], ["O", 0.6225, 0.1317, 0.4457], ["O", 0.4896, 0.4969, 0.4738], ["O", 0.2518, 0.9493, 0.9581], ["O", 0.2424, 0.52, 0.9513], ["Al", 0.6526, 0.7009, 0.5197], ["Al", 0.6908, 0.037, 0.7351], ["O", 0.14, 0.5945, 0.8753], ["O", 0.0553, 0.9604, 0.4856], ["O", 0.9337, 0.9218, 0.655], ["O", 0.4458, 0.3043, 0.674], ["O", 0.0999, 0.1135, 0.6959], ["O", 0.1627, 0.6182, 0.7058], ["O", 0.7437, 0.0179, 0.7895], ["O", 0.2988, 0.5595, 0.5427], ["O", 0.5485, 0.4157, 0.5524], ["Al", 0.5909, 0.3722, 0.6574], ["O", 0.9254, 0.4887, 0.4775], ["Al", 0.9212, 0.3155, 0.9015], ["O", 0.6125, 0.7255, 0.5981], ["O", 0.1099, 0.3481, 0.5756], ["O", 0.8302, 0.332, 0.5488], ["O", 0.061, 0.6976, 0.6314], ["O", 0.1418, 0.8493, 0.8839], ["Al", 0.9037, 0.9811, 0.7913], ["O", 0.9253, 0.1155, 0.8225], ["O", 0.4917, 0.8218, 0.967], ["O", 0.8063, 0.7087, 0.6396], ["Al", 0.3055, 0.0945, 0.7898], ["O", 0.0202, 0.323, 0.7616], ["O", 0.9023, 0.1999, 0.6244], ["O", 0.7613, 0.7357, 0.799], ["O", 0.9859, 0.8539, 0.8168], ["O", 0.7043, 0.9647, 0.6237], ["O", 0.4023, 0.5464, 0.7132], ["O", 0.8521, 0.8457, 0.4617], ["O", 0.1626, 0.9283, 0.6249], ["Al", 0.2307, 0.4589, 0.5799], ["O", 0.4219, 0.931, 0.8925], ["O", 0.3665, 0.4869, 0.864], ["Ga", 0.9338, 0.6034, 0.6585], ["Al", 0.2939, 0.3393, 0.6523], ["Al", 0.2866, 0.5683, 0.9024], ["Al", 0.2093, 0.051, 0.6585], ["Al", 0.6767, 0.1325, 0.9251], ["O", 0.229, 0.4947, 0.6349], ["O", 0.8294, 0.4388, 0.879], ["Al", 0.3188, 0.8819, 0.6047], ["O", 0.5253, 0.7557, 0.6813], ["O", 0.3424, 0.3466, 0.5939], ["O", 0.4665, 0.9896, 0.4826], ["O", 0.1555, 0.0869, 0.5577], ["O", 0.25, 0.4908, 0.7847], ["Al", 0.458, 0.5173, 0.5256], ["O", 0.2401, 0.1905, 0.6349], ["Al", 0.6246, 0.8821, 0.5834], ["O", 0.7146, 0.0157, 0.9581], ["O", 0.2285, 0.7278, 0.8097], ["O", 0.3251, 0.1368, 0.7357], ["O", 0.624, 0.2469, 0.6225], ["Al", 0.0237, 0.8521, 0.6143], ["Ga", 0.7683, 0.7105, 0.739], ["Al", 0.6506, 0.4489, 0.7471], ["O", 0.9676, 0.9732, 0.7433], ["O", 0.7083, 0.8495, 0.5368], ["O", 0.3414, 0.3413, 0.4434], ["O", 0.0511, 0.7171, 0.9602], ["O", 0.599, 0.1801, 0.7501], ["O", 0.518, 0.8603, 0.82], ["O", 0.5507, 0.0155, 0.7033], ["Al", 0.2541, 0.5042, 0.7275], ["O", 0.7847, 0.442, 0.7805], ["O", 0.4449, 0.1271, 0.8188], ["Al", 0.1567, 0.5824, 0.8194], ["O", 0.8792, 0.8703, 0.9867], ["Al", 0.9053, 0.7109, 0.8231], ["O", 0.74, 0.3097, 0.4791], ["Al", 0.3276, 0.7225, 0.524], ["Al", 0.7691, 0.1304, 0.8449], ["Ga", 0.0412, 0.7082, 0.9049], ["O", 0.1564, 0.1464, 0.4473], ["Al", 0.8024, 0.4489, 0.5096], ["O", 0.809, 0.1926, 0.8967], ["Al", 0.2804, 0.8684, 0.9142], ["Ga", 0.4965, 0.6606, 0.6345], ["O", 0.6796, 0.3747, 0.7013], ["O", 0.2868, 0.7579, 0.4737], ["Al", 0.6106, 0.7111, 0.8298], ["O", 0.6405, 0.0587, 0.8726], ["O", 0.6854, 0.2654, 0.8286], ["O", 0.7404, 0.8607, 0.714], ["O", 0.6095, 0.6322, 0.9946]]}, "definitions": "The barrier for holes is the channel's valence edge less the insulator's, and that for electrons is the insulator's conduction edge less the channel's. By our own rule, the glass's valence edge passes over one filled level for every 20 anions, which in oxides usually puts it 0.2 to 0.7 eV under the highest, and with nitrogen can put it further. Its conduction edge passes over up to as many empty levels that are spread over fewer than ten atoms.", "run_times": ["r²SCAN and HSE06 on the channel's crystal in our DFT code (8 atoms): 26 s on 16 vCPUs (Intel Xeon).", "melt, quench and vibrations of the glass with PET-MAD, 6 runs (125 atoms): 2,874 to 4,564 s each on 4 vCPUs (AMD EPYC).", "r²SCAN relaxation of the glass in our DFT code, 6 runs (125 atoms): 117 to 201 s each on 16 vCPUs (AMD EPYC).", "levels of the glass in our DFT code, once with HSE06 and twice with dielectric-dependent PBE0, 6 runs (125 atoms): 174 to 413 s each on 16 vCPUs (AMD EPYC, Intel Xeon).", "melt and quench of the insulator on the channel with PET-MAD, 10 runs (239 atoms): 828 to 1,160 s each on 16 vCPUs (AMD EPYC, Intel Xeon).", "r²SCAN relaxation of the stack in our DFT code, 10 runs (239 atoms): 98 to 275 s each on 16 vCPUs (AMD EPYC, Intel Xeon)."]}